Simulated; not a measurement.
{"formula": "NaSrBr2Cl", "space_group": "Cmcm", "property": "electric field gradients and quadrupole couplings", "method": {"name": "r²SCAN+rVV10", "program": "dft", "known_error": "In our tests on 74 crystals, 83 quadrupole couplings of various elements lay typically 10% from the measured ones, and within 25% four times in five, though small ones can be far off."}, "notes": ["The gradients are for atoms at rest. Vzz is the tensor's principal value of largest size. A coupling is the size of eQVzz/h, for the isotope's tabulated quadrupole moment Q (Stone, IAEA, INDC(NDS)-0833, 2021).", "The remaining notes are on the crystal's structure and ground state.", "The gap of a halide in r²SCAN+rVV10 is typically 25 to 35% too narrow, by our tests."], "caution": "Some of these results are doubtful; see the notes after them.", "structure": {"cell": {"a": 4.208, "b": 13.551, "c": 9.689}, "sites": [["Na", "4a", 0, 0, 0], ["Sr", "4c", 0, 0.2623, 0.25], ["Br", "8f", 0, 0.3545, 0.5637], ["Cl", "4c", 0, 0.9095, 0.25]], "relaxed_in": "r²SCAN+rVV10", "starting_structure": "a calculated one from the Alexandria database"}, "values": {"sites": {"Na": {"Vzz_1e21_V_per_m2": -0.62, "asymmetry": 0.31, "isotope": "23Na", "quadrupole_coupling_size_MHz": 1.57, "highest_NQR_line_MHz": 0.796}, "Sr": {"Vzz_1e21_V_per_m2": -2.1, "asymmetry": 0.34, "isotope": "87Sr", "quadrupole_coupling_size_MHz": 15.5, "highest_NQR_line_MHz": 2.55}, "Br": {"Vzz_1e21_V_per_m2": -5.21, "asymmetry": 0.07, "isotope": "79Br", "quadrupole_coupling_size_MHz": 38.9, "highest_NQR_line_MHz": 19.5}, "Cl": {"Vzz_1e21_V_per_m2": -1.63, "asymmetry": 1.0, "isotope": "35Cl", "quadrupole_coupling_size_MHz": 3.21, "highest_NQR_line_MHz": 1.85}}}, "ground_state": {"method": "r²SCAN+rVV10", "program": "dft", "energy_above_hull_meV_per_atom": 24, "magnetic_order": "none"}, "notes_on_the_results": {"notes": ["By Löwdin's projections, Cl's p orbital along the axis of Vzz holds 1.89 electrons, and the two across it 1.85 each on average. These counts move charge from anions to cations, so they compare only between sites with like neighbours, and to about 0.03 electron. In our tests an imbalance of under 0.2 electron followed the gradient poorly.", "Where the asymmetry is near 1, Vzz's sign and axis say little."]}, "run_times": {"this_property": ["r²SCAN+rVV10 single point with electric field gradients (10 atoms, 144 k-points): 16 s on 4 vCPUs (Intel Xeon).", "r²SCAN+rVV10 single point (10 atoms, 144 k-points): 27 s on 4 vCPUs (Intel Xeon).", "Together these used 2.9 vCPU-minutes."]}}